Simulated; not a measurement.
{"material": "amorphous Ge₂₅Se₆₃Te₁₂", "nominal_atomic_percent": {"Ge": 25.0, "Se": 63.0, "Te": 12.0}, "how_its_cells_were_made": "A learned potential (a NEP) cooled 6 melts of about 100 atoms (starting temperature 1200 K) at 0.7 K/ps, under 0.3 GPa, and another, PET-MAD, annealed them. VASP, in r²SCAN+rVV10 without spin, then relaxed each glass's atoms and volume at 0 K. The melts were cooled under a load, which was chosen to bring six trial glasses near their measured densities. So fast a quench leaves more disorder than a real glass has, and the composition may really crystallise or unmix.", "cells": 6, "density": {"method": "The volume that VASP's r²SCAN+rVV10 gave after the learned potential's quench.", "known_error": "It was about 4% under the measured density in 32 chalcogenide glasses and films.", "g_per_cm3": 4.37}, "thermal_conductivity": {"method": "Calculated by the harmonic theory of Allen and Feldman, in r²SCAN+rVV10 without spin, by our plane-wave PAW DFT code. That relaxed each cell's atoms again at its volume, to 0.003 eV/Å, and found its force constants by perturbation theory, at 300 eV and Γ. They were interpolated to 4×4×4 wavevectors, with the long-ranged forces of the Born charges. Those forces are left out in cells 3 and 5, where the filled and empty levels at that k-point, which may be a defect's, lie within 0.5 eV, and the levels there are smeared by 0.05 eV. A mode's diffusivity sums its couplings to the others by the heat flux, and we gave that sum's delta function a Gaussian's standard deviation of 0.36 to 0.37 meV, which is four spacings of the lower half of the modes. The modes have Bose–Einstein statistics, and the structure is frozen at every temperature. Anharmonicity, the long free paths of sound waves, any electrons' heat and a film's interfaces are left out.", "known_error": "It usually reads low, and it failed its check on changes. For about 35 chalcogenide glasses and films at room temperature, it gave a median of about 0.75 of the measured value, and 0.6 to 1.15 for eight in ten. Most bulk selenides read about 0.7, as did Ge₂Sb₂Te₅, the best-measured film, while one laboratory's films and two Te-rich glasses mostly read high. It followed the changes among bulk Ge–Ga–Se glasses, but among like tellurides it did worse than assuming none. Other temperatures are unchecked, and many such glasses soften or crystallise below 600 K.", "numerical_tests": "In tests on about ten chalcogenide cells, another k-point moved the value at 300 K by up to 4%, and the recommended 500 eV by about 1% at most. Leaving out the Born charges' forces lowered it by 2 to 6%. VASP's force constants, with our own sum, gave 7% more in one cell. Twice the atoms moved GeSe₂'s by −1 ± 3%.", "cautions": ["Some of these results are doubtful; see the notes after them."], "at_300_k_w_per_m_k": 0.135, "its_standard_error_over_the_cells": 0.003, "by_cell_at_300_k_w_per_m_k": {"1": 0.144, "2": 0.135, "3": 0.137, "4": 0.134, "5": 0.135, "6": 0.123}, "thermal_diffusivity_at_300_k_mm2_per_s": 0.109, "by_temperature_w_per_m_k": {"100 K": 0.121, "150 K": 0.128, "200 K": 0.132, "250 K": 0.134, "300 K": 0.135, "400 K": 0.136, "500 K": 0.136, "600 K": 0.137}, "notes_on_the_results": {"cautions": ["In cell 2, some interpolated modes away from Γ are imaginary, and are left out."]}}, "minimum_thermal_conductivity": {"method": "Cahill and Pohl's formula, for comparison, with the speeds of sound from Voigt's averages of VASP's r²SCAN+rVV10 elastic constants. For those a learned potential proposed how the ions follow a strain.", "known_error": "It reads high. For about 35 chalcogenides, the value at 300 K was a median 1.3 times the measured one, and 1.1 to 2.1 for eight in ten. Such cells' Young's moduli average about 14% under the measured ones, so the speeds are probably a little low.", "longitudinal_and_transverse_speeds_km_per_s": [2.12, 1.14], "at_300_k_w_per_m_k": 0.24, "at_high_temperature_w_per_m_k": 0.25}, "thermodynamics": {"method": "Our harmonic sums over the same r²SCAN+rVV10 modes of our DFT code, at constant volume.", "known_error": "They weren't checked against measurements. They leave out anharmonicity, expansion, the glass transition and the configurational entropy.", "heat_capacity_j_per_g_k": {"100 K": 0.207, "150 K": 0.247, "200 K": 0.267, "250 K": 0.277, "300 K": 0.284, "400 K": 0.29, "500 K": 0.294, "600 K": 0.295}, "vibrational_entropy_at_300_k_j_per_k_and_mole_of_atoms": 41.6, "zero_point_energy_mev_per_atom": 26.9}, "vibrations": {"method": "Our sums over the same harmonic r²SCAN+rVV10 modes and Allen–Feldman diffusivities of our DFT code, with the cells pooled. A participation ratio is 1 where all atoms share a mode's energy equally.", "known_error": "They weren't checked against measurements. In four cells of various glasses, VASP's wavenumbers agreed within about 5 cm⁻¹ (root mean square). So small a cell describes the lowest band poorly, and overstates a localised mode's participation ratio.", "columns": ["per cent of the modes", "their mean diffusivity in mm²/s", "per cent of the conductivity at 300 K", "their mean participation ratio at Γ", "per cent of the infrared intensity at Γ, by the Born charges of cells 1, 2, 4 and 6"], "by_wavenumber_per_cm": {"0 to 20": [3.1, 0.406, 12.2, 0.39, 0.1], "20 to 40": [9.1, 0.266, 23.3, 0.43, 0.4], "40 to 60": [10.4, 0.196, 19.8, 0.44, 1.1], "60 to 80": [11.6, 0.152, 17.0, 0.44, 1.7], "80 to 100": [10.4, 0.114, 11.4, 0.42, 2.5], "100 to 120": [8.2, 0.072, 5.7, 0.35, 2.8], "120 to 140": [4.4, 0.04, 1.7, 0.25, 1.4], "140 to 160": [1.7, 0.012, 0.2, 0.13, 1.3], "160 to 180": [2.1, 0.007, 0.1, 0.07, 1.8], "180 to 200": [5.8, 0.013, 0.7, 0.12, 4.4], "200 to 220": [4.9, 0.012, 0.5, 0.1, 4.6], "220 to 240": [4.6, 0.008, 0.3, 0.06, 7.8], "240 to 260": [5.3, 0.03, 1.4, 0.15, 29.8], "260 to 280": [7.2, 0.047, 2.8, 0.19, 22.2], "280 to 300": [5.9, 0.032, 1.6, 0.16, 9.9], "300 to 320": [4.9, 0.03, 1.2, 0.14, 7.7], "320 to 340": [0.4, 0.014, 0.0, 0.09, 0.4]}}, "dielectric_response": {"method": "Perturbation theory in r²SCAN+rVV10 by our DFT code, on one shifted k-point, with the ions' part from the harmonic modes at Γ. One soft mode can dominate that part in a cell, so these are medians over cells 1, 2, 4 and 6.", "known_error": "These weren't checked against measurements, and defect levels in a quenched cell's gap can inflate them. In 99 chalcogenide cells the electronic constant was a median 6% above that of a method in VASP, and the static one 9%. In cells 1 and 2, the program warned that the k-points may be too few for this response.", "electronic_dielectric_constant": 6.74, "static_dielectric_constant": 9.77, "mean_born_charges_e": {"Ge": 2.42, "Se": -1.03, "Te": 0.35}}, "run_times": ["r²SCAN+rVV10 relaxation, perturbation theory with a field and Allen–Feldman sums in our DFT code, 4 runs (100 atoms): 1,126 to 2,567 s each on 16 vCPUs (AMD EPYC).", "r²SCAN+rVV10 relaxation, perturbation theory and Allen–Feldman sums in our DFT code, 2 runs (100 atoms): 911 to 1,205 s each on 16 vCPUs (AMD EPYC)."]}